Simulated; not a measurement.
{"formula": "CeIrSb", "space_group": "Pnma", "property": "electric field gradients and quadrupole couplings", "method": {"name": "r²SCAN", "program": "dft", "known_error": "These runs use the DFT code's usual PAW data, as the ground state did."}, "notes": ["The gradients are for atoms at rest. Vzz is the tensor's principal value of largest size. A coupling is the size of eQVzz/h, for the isotope's tabulated quadrupole moment Q (Stone, IAEA, INDC(NDS)-0833, 2021).", "Spin–orbit coupling is left out, which can move the gradients at and beside Ce, Ir and Sb. In our tests it moved some heavy elements' by next to nothing, and Bi's in Bi₂Se₃ by over half.", "The remaining notes are on the crystal's structure and ground state.", "r²SCAN leaves the 4f electron of trivalent Ce at the Fermi level, which can make an insulator a metal. A partly filled 4f shell has several states in r²SCAN, and a calculation can end in one that is up to 0.1 eV per atom above the lowest.", "r²SCAN can give a metal moments that are too large, or that the real one lacks, and can choose the wrong order."], "caution": "Some of these results are doubtful; see the notes after them.", "structure": {"cell": {"a": 7.389, "b": 4.598, "c": 7.914}, "sites": [["Ce", "4c", 0.0147, 0.25, 0.1942], ["Ir", "4c", 0.2897, 0.25, 0.9132], ["Sb", "4c", 0.1758, 0.25, 0.5875]], "relaxed_in": "r²SCAN", "starting_structure": "a calculated one from the Materials Project"}, "values": {"sites": {"Ce": {"Vzz_1e21_V_per_m2": null}, "Ir": {"Vzz_1e21_V_per_m2": 12.4, "asymmetry": 0.53, "Vzz_axis": "towards a neighbouring Sb", "isotope": "191Ir", "quadrupole_coupling_size_MHz": 245, "highest_NQR_line_MHz": 128}, "Sb": {"Vzz_1e21_V_per_m2": 6.58, "asymmetry": 0.05, "isotope": "121Sb", "quadrupole_coupling_size_MHz": 86.4, "highest_NQR_line_MHz": 25.9}}}, "ground_state": {"method": "r²SCAN", "program": "dft", "energy_above_hull_meV_per_atom": 0, "magnetic_order": "antiferromagnetic"}, "notes_on_the_results": {"notes": ["In 10²¹ V/m², Vzz comes out as +5.42 (asymmetry 0.78) at Ce. That isn't given as a value, since the f shell may be partly filled, and this calculation can't be relied on for which of its orbitals are filled.", "By Löwdin's projections in the DFT code, Ir's d orbitals hold 8.16 electrons, and dxy + dx²−y² − (dxz + dyz)/2 − dz² is 0.00, with z along the axis of Vzz. These counts move charge from anions to cations, so they compare only between sites with like neighbours, and to about 0.03 electron. A positive imbalance makes Vzz more positive, but uneven p orbitals, which aren't counted, often outweigh it.", "The gradient at Ir is less sure than the known error says.", "At Sb, a coarser mesh of k-points may change the gradient by up to a quarter, or by 0.04 × 10²¹ V/m² where it is small.", "The gradients are those of the magnetic state, whose order, uneven filling of the orbitals or slight distortion can give a site a gradient or an asymmetry that the structure's symmetry forbids. Where it makes a site's atoms differ, the largest is given. Vzz runs from +4.95 to +5.42 at Ce. An NQR line leaves out the hyperfine field of that order, which would split it."]}, "run_times": {"this_property": ["r²SCAN single point with electric field gradients (24 atoms, 360 k-points, spin-polarised): 13 min on 16 vCPUs (Intel Xeon).", "r²SCAN single point with electric field gradients on a coarser k-mesh as a check (24 atoms, 180 k-points, spin-polarised): 5.4 min on 16 vCPUs (Intel Xeon).", "r²SCAN single point (24 atoms, 180 k-points, spin-polarised): 12 min on 16 vCPUs (AMD EPYC).", "Together these used 8.0 vCPU-hours."]}}